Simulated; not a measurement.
{"formula": "Y6CoZn", "space_group": "I4/mmm", "property": "magnetic ground state among collinear orders", "method": {"name": "r²SCAN", "program": "dft", "known_error": "On metals of V to Ni other than oxides and halides in our tests, it told rightly whether a magnet has a net moment or is an antiferromagnet in 82 of 96, made strong magnets' net moments 14% too large on average, and gave moments to 13 of 22 that have no magnetic order. Its competing phases and elements may have used any of our builds. Put on one zero, their energies agreed within 0.13 meV per atom in nine of ten, but about one magnetic run in fifty ended in another state."}, "notes": ["The moments are spins alone, and a site's is that within a sphere whose radius is about 0.4 of its atom's shortest bond.", "A label such as Y1 counts that element's sites, in the structure's order.", "r²SCAN puts the magnetic metals Cr, Fe and Co too low in energy beside many of their compounds, so one that has been made can seem unstable, most of all where that element is among its competing phases.", "Plain r²SCAN's moments in the antiferromagnetic metals that we tested were about right where the measured ones are large, but 1 to 2 μB too high where those are about 2 μB or less. Plain r²SCAN also gives moments, small or large, to many metals that have no magnetic order."], "caution": "Some of these results are doubtful; see the notes after them.", "structure": {"cell": {"a": 4.99, "c": 17.754}, "sites": [["Y", "4e", 0, 0, 0.2505], ["Y", "8g", 0, 0.5, 0.0954], ["Co", "2a", 0, 0, 0], ["Zn", "2b", 0, 0, 0.5]], "relaxed_in": "r²SCAN", "starting_structure": "a calculated one from the Alexandria database"}, "values": {"magnetic_order": "antiferromagnetic", "kind_of_order_is_decided_in_this_method": true, "net_moment_μB_per_formula_unit": 0.0, "site_moments_μB": {"Y1": [0.42, -0.42], "Y2": [0.05, -0.05, 0.0], "Co": [1.63, -1.63]}, "list_of_orders": [{"order": "parallel spins", "energy_meV_per_magnetic_atom": 0}, {"order": "spins opposed in 1/4 of the Co–Co pairs at 5.00 Å and 1/4 at 9.52 Å", "energy_meV_per_magnetic_atom": 9.6}, {"order": "the ground state's order (spins opposed in half of the Co–Co pairs at 5.00 Å and half at 9.52 Å)", "energy_meV_per_magnetic_atom": 12.0}, {"order": "spins opposed in none of the Co–Co pairs at 5.00 Å and all at 9.52 Å", "energy_meV_per_magnetic_atom": 73}, {"order": "spins opposed in all of the Co–Co pairs at 5.00 Å and half at 9.52 Å", "energy_meV_per_magnetic_atom": 124}]}, "ground_state": {"method": "r²SCAN", "program": "dft", "energy_above_hull_meV_per_atom": 54}, "notes_on_the_results": {"notes": ["By their coarse meshes of k-points, the list's energies can be several meV off.", "Spins are opposed in half of the Co–Co pairs at 4.99 Å and in all at 7.06 Å. The spins form alternating (101) layers, 4.8 Å apart.", "This is the lowest state found from seven collinear starts. The list's distances and energies, per Co, are from rougher runs with fewer k-points, on the structure relaxed from parallel spins. With the two compared states relaxed and with the full k-points, this state lies 13.2 meV per Co below parallel spins. The list leaves out the state without moments, which lies at +533.", "By our own fit to the orders' energies, the couplings compete. So a non-collinear order, which this search leaves out, may be lower.", "In its magnetic order, a distortion strains the crystal by up to 0.5% and shifts atoms by up to 0.05 Å, which is averaged out in the structure that is given."]}}